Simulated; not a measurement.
{"formula": "CuInSiS4", "space_group": "I-4", "property": "shifts of the vibrations at Γ with pressure", "method": {"name": "harmonic modes at Γ, from force constants by perturbation theory in r²SCAN, in cells with 2% less and more volume, with the shape and atoms relaxed", "program": "The DFT code, with our own scripts for the modes and their slopes", "known_error": "In our tests on 14 insulators without moments, half of 62 measured slopes, all under 10 cm⁻¹ per GPa, were met within 0.4, and nine in ten within 1.1."}, "notes": ["A Grüneisen parameter is −d ln ν/d ln V, and a slope is that times the frequency over the bulk modulus, both at zero pressure and 0 K.", "In our tests, two codes' Grüneisen parameters differed by up to 0.15 for lines above 170 cm⁻¹, and mostly by up to 0.4 for those from 90 to 150, and none under 90 was compared. For a line near 90 cm⁻¹ that pressure softens fast, they were −5.9 and −4.4.", "Polar modes are taken at their transverse frequencies.", "The remaining notes are on the crystal's structure and ground state.", "r²SCAN puts Cu's and Ag's filled d levels too high, so such a compound's gap is typically 0.6 to 1.1 eV too narrow, and can close."], "structure": {"cell": {"a": 5.597, "c": 9.74}, "sites": [["Cu", "2a", 0, 0, 0], ["In", "2b", 0, 0, 0.5], ["Si", "2c", 0, 0.5, 0.25], ["S", "8g", 0.2167, 0.2547, 0.1375]], "relaxed_in": "r²SCAN", "starting_structure": "a calculated one, made by putting other elements into a structure from the Materials Project or the Crystallography Open Database and relaxing it with the learned potential PET-OMat"}, "values": {"highest_mode_slope_cm-1_per_GPa": 6.4, "highest_mode_gruneisen_parameter": 0.57, "least_gruneisen_parameter_of_modes_from_50_cm-1": 0.0, "modes": [{"frequency_cm-1": 85, "symmetry": "E", "allowed_in": "Raman and infrared", "gruneisen_parameter": 0.5, "slope_cm-1_per_GPa": 0.9, "kinetic_energy_and_motion": "Cu 41%, S 40%, In 17%"}, {"frequency_cm-1": 89, "symmetry": "B", "allowed_in": "Raman and infrared", "gruneisen_parameter": 1.1, "slope_cm-1_per_GPa": 2.0, "kinetic_energy_and_motion": "Cu 49%, In 42%"}, {"frequency_cm-1": 128, "symmetry": "E", "allowed_in": "Raman and infrared", "gruneisen_parameter": 0.7, "slope_cm-1_per_GPa": 1.9, "kinetic_energy_and_motion": "S 32%, In 29%, Cu 24%"}, {"frequency_cm-1": 193, "symmetry": "B", "allowed_in": "Raman and infrared", "gruneisen_parameter": 2.04, "slope_cm-1_per_GPa": 8.4, "kinetic_energy_and_motion": "S 52%, Cu 30%, In 15%"}, {"frequency_cm-1": 215, "symmetry": "A", "allowed_in": "Raman", "gruneisen_parameter": 1.24, "slope_cm-1_per_GPa": 5.7, "kinetic_energy_and_motion": "S 100%"}, {"frequency_cm-1": 232, "symmetry": "E", "allowed_in": "Raman and infrared", "gruneisen_parameter": 1.62, "slope_cm-1_per_GPa": 8.0, "kinetic_energy_and_motion": "S 69%"}, {"frequency_cm-1": 235, "symmetry": "B", "allowed_in": "Raman and infrared", "gruneisen_parameter": 0.0, "slope_cm-1_per_GPa": 0.0, "kinetic_energy_and_motion": "S 68%, Si 30%"}, {"frequency_cm-1": 295, "symmetry": "A", "allowed_in": "Raman", "gruneisen_parameter": 1.24, "slope_cm-1_per_GPa": 7.8, "kinetic_energy_and_motion": "S 100%"}, {"frequency_cm-1": 326, "symmetry": "E", "allowed_in": "Raman and infrared", "gruneisen_parameter": 0.79, "slope_cm-1_per_GPa": 5.5, "kinetic_energy_and_motion": "S 84%"}, {"frequency_cm-1": 343, "symmetry": "B", "allowed_in": "Raman and infrared", "gruneisen_parameter": 1.24, "slope_cm-1_per_GPa": 9.1, "kinetic_energy_and_motion": "S 92%"}, {"frequency_cm-1": 393, "symmetry": "A", "allowed_in": "Raman", "gruneisen_parameter": 0.45, "slope_cm-1_per_GPa": 3.8, "kinetic_energy_and_motion": "S 100%"}, {"frequency_cm-1": 469, "symmetry": "B", "allowed_in": "Raman and infrared", "gruneisen_parameter": 0.27, "slope_cm-1_per_GPa": 2.7, "kinetic_energy_and_motion": "Si 59%, S 41%; stretches Si–S"}, {"frequency_cm-1": 521, "symmetry": "E", "allowed_in": "Raman and infrared", "gruneisen_parameter": 0.57, "slope_cm-1_per_GPa": 6.4, "kinetic_energy_and_motion": "Si 63%, S 37%; stretches Si–S"}], "bulk_modulus_GPa": 47, "percent_change_of_axes_for_1_percent_of_volume": {"a": 0.41, "c": 0.18}}, "ground_state": {"method": "r²SCAN", "program": "dft", "energy_above_hull_meV_per_atom": 0, "magnetic_order": "none"}, "notes_on_the_results": {"notes": ["A separate calculation of its harmonic spectrum, by frozen waves, found no imaginary mode at its own wavevectors."]}, "run_times": {"this_property": ["r²SCAN relaxation in a fixed cell, 7 runs (7 atoms, 245 k-points): from 6 s to 13 s (both of those: 3 steps) on 16 vCPUs (AMD EPYC), summing to 67 s.", "r²SCAN DFPT Γ-point phonons with their ground state, 3 runs (7 atoms, 5×5×5 k-mesh): 17 to 21 s each on 16 vCPUs (Intel Xeon), summing to 58 s.", "Together these used 33 vCPU-minutes."]}}